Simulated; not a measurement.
{"material": "amorphous SiO₂/largely crystalline HfO₂ with an oxide layer of 75% Lu and 25% Gd", "family": "dipole layers between amorphous silica and largely crystalline hafnia", "design": {"dopant": "Lu", "codopant": "Gd", "share": 25}, "added_cations_1e14_per_cm2": {"Gd": 1.81, "Lu": 5.44}, "method": "Learned potentials made this structure. NEP89 quenched the two films, and PET-MAD relaxed them, and then, with every mass set to 25 u, melted the middle of the stack at 5000 K, held it at 3200 K for 4.5 ps, cooled it to 1400 K in 9 ps and then to 100 K, and relaxed it. r²SCAN in VASP at 420 eV (PAW, Γ point, dipole correction) then relaxed it for up to 12 steps, towards 0.12 eV/Å. Atoms tagged 0 stayed where the potentials put them, and those tagged 2 moved as one body. A threshold shift is the vacuum step of a blank, which is the same stack with a layer of HfO₂, less this stack's. The learned potential is poor for open 4f shells, so it melted Y in place of Gd, and only the DFT relaxation tells the two apart. There Gd is trivalent, with its 4f electrons held in the core, so their levels are left out of the gap. Our DFT code has no PAW file of Eu, Gd or Yb with 4f in the core, so VASP calculated these cells. The undoped ones are our DFT code's.", "check_against_measurements": "This method missed its check: for six elements, differences between mean shifts were 0.32 V off, where 0.25 was allowed and predicting no change gives 0.44. That supports a large change's direction, and not its size. The other quantities are unchecked. Measured with Gd alone, in other stacks: about −0.35 V from a cap of unknown dose, though +0.11 V without the gate's silicon overlayer (Caraveo-Frescas et al., Applied Physics Letters, 2012). No measured shift was compared for Lu.", "limits": "There is no silicon channel, gate metal or fixed charge, and the layer was put at the interface by hand. The potentials have no explicit long-range electrostatics. PET-MAD's energies favour large dipoles more than r²SCAN's do, so it probably exaggerates differences between layers. The slab's free faces can set its gap. The melt's height is fixed by an assumed volume for each oxide, which the added thickness mostly repeats.", "note": "This is one small glass. Its step scatters from glass to glass by 0.6 to 1.2 V, depending on the layer, so only the mean of many is a prediction. A state's shares are of its weight inside VASP's PAW spheres, and another division would give other shares.", "zero_of_the_shifts": "The blank only adds HfO₂ to HfO₂, which should shift nothing, yet its vacuum step lies 0.26 ± 0.05 V from that of the stack with no layer, for an unknown cause. So the zero of these shifts is unsure by about that much, and those from the blank were mostly more negative than the measured ones.", "threshold_shift_of_all_cells_V": {"mean": -0.373, "standard_error": 0.072, "cells": 128, "mean_from_the_stack_with_no_layer": -0.108}, "r2SCAN": {"vacuum_step_hafnia_less_silica_eV": -0.742, "slab_gap_eV": 4.091, "highest_filled_state_shares": {"O": 0.95, "Si": 0.01, "Hf": 0.01, "Lu": 0.04, "Gd": 0.0}, "lowest_empty_state_shares": {"O": 0.11, "Si": 0.0, "Hf": 0.81, "Lu": 0.02, "Gd": 0.06}, "threshold_shift_V": -0.641, "largest_force_left_eV_per_angstrom": 0.29, "dopants": {"Gd": {"effective_coordination_number": 5.38, "oxygen_bond_angstrom": 2.265, "share_of_its_oxygens_on_Si": 0.36, "share_of_its_oxygens_on_Hf": 0.73}, "Lu": {"effective_coordination_number": 5.08, "oxygen_bond_angstrom": 2.177, "share_of_its_oxygens_on_Si": 0.62, "share_of_its_oxygens_on_Hf": 0.54}}, "Si_O_Si_bridges": 39, "oxygens_on_one_Si": 18, "O_O_bonds": 0}, "structure_from_the_learned_potentials": {"cell_angstrom": [10.5, 10.5, 29.0], "elements": "O O O O O O O O Si O Si O O O Si O Si O O Si O Si O O Si Si Si O O O Si O O O Si O Si O O O Si O O O O O O O O Si Si Si Si O Si O O O O Si O O Si O Si O Si O O O Si Si Hf O O Hf Hf O O O O Hf O O O O O Hf O Hf O O O O Hf O O Hf O Hf O Hf O O O O O O Hf O O O O Hf Hf Hf O Hf O O Hf O O O Hf O Hf O O O Hf Hf O O Hf O Hf O O O Hf O Hf O Lu O O O Lu O O O Lu Lu O Gd O O O O Gd Lu Lu O", "tags": "00101010110110110010100000011110010101010110100010100010111100111010101121212222121221211112112121121212221122221211212211212212212211211112121111111111111111111111", "positions_angstrom": [[5.346, 7.885, 5.483], [6.791, 5.822, 5.884], [6.511, 8.787, 9.61], [0.037, 2.566, 6.699], [2.781, 6.53, 11.626], [3.437, 4.273, 8.118], [1.811, 5.235, 14.145], [1.665, 0.792, 5.731], [2.196, 9.726, 12.806], [8.996, 9.113, 9.204], [1.586, 2.216, 6.493], [9.916, 4.89, 9.73], [7.324, 5.63, 12.5], [2.336, 8.826, 7.229], [7.669, 9.987, 9.248], [1.526, 3.291, 9.747], [7.77, 0.373, 6.332], [4.191, 5.452, 5.859], [4.988, 5.173, 11.064], [1.474, 7.513, 7.706], [6.015, 3.233, 11.87], [8.383, 5.905, 6.153], [7.542, 0.557, 7.927], [5.347, 9.317, 7.679], [9.937, 8.491, 5.943], [5.214, 8.133, 8.794], [2.143, 9.734, 5.868], [8.071, 2.117, 15.514], [0.944, 9.867, 13.785], [3.99, 8.114, 9.82], [8.172, 9.852, 13.399], [5.153, 6.782, 7.879], [8.458, 3.424, 8.018], [10.458, 0.218, 11.012], [2.932, 2.97, 8.933], [9.529, 2.651, 10.934], [5.375, 6.476, 6.282], [8.706, 0.94, 12.895], [8.534, 5.994, 7.778], [1.873, 8.921, 11.35], [9.028, 3.075, 6.52], [1.344, 2.629, 13.967], [0.745, 4.316, 11.97], [8.937, 9.77, 6.033], [6.624, 4.182, 14.444], [9.098, 7.178, 5.406], [3.725, 9.862, 5.427], [1.899, 6.135, 6.926], [7.823, 0.593, 10.478], [8.52, 4.809, 8.889], [9.175, 1.095, 11.28], [2.922, 4.879, 6.687], [5.168, 9.394, 6.051], [10.449, 7.977, 7.398], [4.117, 4.109, 17.476], [0.84, 8.941, 5.164], [7.317, 4.85, 9.953], [8.771, 8.748, 12.435], [2.826, 4.049, 16.499], [1.752, 3.909, 13.166], [6.382, 10.398, 5.618], [2.355, 1.893, 7.879], [2.63, 7.666, 10.563], [4.028, 2.733, 10.112], [6.927, 5.764, 14.131], [8.192, 1.866, 5.824], [4.421, 3.649, 11.394], [2.261, 3.598, 5.895], [1.522, 7.392, 9.35], [8.988, 4.465, 5.669], [0.207, 3.733, 10.575], [6.561, 4.808, 11.357], [3.953, 2.362, 23.411], [5.02, 2.743, 17.366], [2.664, 4.116, 23.781], [4.774, 7.496, 17.099], [1.287, 4.114, 22.311], [0.165, 9.365, 22.014], [7.945, 5.858, 21.82], [7.939, 9.359, 21.82], [6.853, 0.638, 20.109], [3.949, 9.362, 23.412], [1.655, 7.708, 20.237], [5.418, 5.863, 22.013], [5.104, 7.612, 23.832], [5.176, 5.305, 17.103], [2.691, 9.363, 21.828], [8.533, 0.493, 16.493], [3.752, 7.174, 18.846], [10.361, 4.103, 18.455], [3.326, 3.775, 12.562], [7.909, 7.611, 23.772], [3.611, 4.15, 19.039], [3.284, 0.382, 12.628], [1.286, 7.615, 22.313], [9.036, 6.23, 18.198], [2.658, 0.613, 23.782], [3.032, 9.236, 19.57], [0.218, 7.439, 16.064], [3.955, 5.862, 23.409], [6.768, 7.791, 17.338], [6.538, 4.114, 22.306], [2.911, 0.674, 15.999], [10.35, 7.615, 23.836], [5.105, 4.113, 23.833], [2.661, 7.616, 23.784], [9.2, 4.109, 20.152], [1.188, 5.663, 18.198], [9.198, 9.362, 23.404], [2.695, 5.866, 21.827], [0.167, 2.365, 22.015], [5.414, 9.365, 22.016], [7.959, 3.918, 18.112], [9.2, 2.364, 23.404], [4.668, 0.6, 17.086], [8.726, 7.467, 16.671], [5.101, 0.614, 23.835], [2.549, 2.352, 19.711], [7.908, 0.615, 23.769], [10.348, 0.614, 23.833], [1.362, 5.72, 16.128], [9.017, 1.53, 18.458], [7.911, 4.116, 23.782], [6.917, 7.517, 20.069], [6.531, 0.614, 22.303], [7.942, 2.372, 21.82], [6.937, 9.33, 19.002], [0.17, 5.866, 22.02], [10.352, 4.112, 23.835], [1.574, 0.527, 20.241], [1.284, 0.614, 22.311], [9.199, 5.862, 23.406], [5.419, 1.431, 15.123], [1.384, 4.121, 20.222], [6.534, 7.614, 22.303], [0.113, 0.414, 16.468], [2.455, 5.919, 19.72], [3.7, 0.946, 18.902], [1.904, 9.333, 18.012], [2.693, 2.36, 21.829], [7.792, 5.62, 19.688], [5.415, 2.365, 22.015], [7.791, 2.495, 19.718], [6.528, 4.106, 20.201], [1.39, 2.22, 15.982], [6.714, 0.279, 17.4], [0.079, 4.121, 16.432], [5.604, 6.663, 14.283], [6.772, 3.589, 16.463], [3.019, 6.964, 15.982], [8.063, 6.283, 15.169], [4.583, 9.227, 16.062], [4.656, 10.221, 14.108], [10.121, 8.724, 10.848], [8.449, 9.583, 15.02], [3.562, 6.532, 13.645], [4.918, 9.291, 18.613], [3.093, 8.628, 13.746], [8.84, 9.258, 17.992], [6.589, 10.258, 13.293], [0.165, 0.065, 18.653], [1.71, 9.244, 15.734], [6.853, 2.051, 13.719], [1.093, 2.387, 18.318]]}, "structure_after_r2SCAN": {"cell_angstrom": [10.5, 10.5, 29.0], "elements": "O O O O O O O O Si O Si O O O Si O Si O O Si O Si O O Si Si Si O O O Si O O O Si O Si O O O Si O O O O O O O O Si Si Si Si O Si O O O O Si O O Si O Si O Si O O O Si Si Hf O O Hf Hf O O O O Hf O O O O O Hf O Hf O O O O Hf O O Hf O Hf O Hf O O O O O O Hf O O O O Hf Hf Hf O Hf O O Hf O O O Hf O Hf O O O Hf Hf O O Hf O Hf O O O Hf O Hf O Lu O O O Lu O O O Lu Lu O Gd O O O O Gd Lu Lu O", "tags": "00101010110110110010100000011110010101010110100010100010111100111010101121212222121221211112112121121212221122221211212211212212212211211112121111111111111111111111", "positions_angstrom": [[5.346, 7.885, 5.483], [6.791, 5.822, 5.884], [6.471, 8.806, 9.636], [0.037, 2.566, 6.699], [2.756, 6.344, 11.506], [3.437, 4.273, 8.118], [1.89, 5.048, 14.075], [1.665, 0.792, 5.731], [2.345, 9.567, 12.744], [8.933, 9.052, 9.111], [1.586, 2.216, 6.493], [9.904, 4.894, 9.747], [7.487, 5.495, 12.472], [2.336, 8.826, 7.229], [7.646, 9.971, 9.232], [1.534, 3.308, 9.726], [7.77, 0.373, 6.332], [4.191, 5.452, 5.859], [5.05, 5.122, 11.255], [1.474, 7.513, 7.706], [6.108, 3.09, 11.749], [8.383, 5.905, 6.153], [7.542, 0.557, 7.927], [5.347, 9.317, 7.679], [9.937, 8.491, 5.943], [5.214, 8.133, 8.794], [2.143, 9.734, 5.868], [8.121, 1.978, 15.388], [1.128, 9.81, 13.732], [3.991, 8.049, 9.812], [8.437, 9.714, 13.244], [5.153, 6.782, 7.879], [8.458, 3.424, 8.018], [10.527, 0.179, 10.755], [2.932, 2.97, 8.933], [9.545, 2.612, 10.852], [5.375, 6.476, 6.282], [8.903, 0.831, 12.798], [8.534, 5.994, 7.778], [1.914, 8.809, 11.31], [9.028, 3.075, 6.52], [1.397, 2.412, 13.847], [0.75, 4.221, 11.969], [8.937, 9.77, 6.033], [6.545, 3.98, 14.252], [9.098, 7.178, 5.406], [3.725, 9.862, 5.427], [1.899, 6.135, 6.926], [7.854, 0.567, 10.45], [8.52, 4.809, 8.889], [9.263, 1.037, 11.166], [2.922, 4.879, 6.687], [5.168, 9.394, 6.051], [10.449, 7.977, 7.398], [4.451, 3.854, 17.181], [0.84, 8.941, 5.164], [7.276, 4.849, 9.904], [9.044, 8.615, 12.276], [3.114, 3.774, 16.263], [1.783, 3.732, 13.108], [6.382, 10.398, 5.618], [2.355, 1.893, 7.879], [2.643, 7.554, 10.53], [4.063, 2.713, 10.066], [6.991, 5.557, 14.072], [8.192, 1.866, 5.824], [4.496, 3.541, 11.387], [2.261, 3.598, 5.895], [1.505, 7.361, 9.329], [8.988, 4.465, 5.669], [0.209, 3.715, 10.55], [6.644, 4.696, 11.362], [4.294, 2.067, 23.19], [5.485, 2.606, 16.944], [3.005, 3.82, 23.56], [4.989, 7.261, 16.866], [1.629, 3.819, 22.09], [0.507, 9.07, 21.793], [8.286, 5.563, 21.599], [8.281, 9.064, 21.598], [7.18, 0.372, 19.909], [4.291, 9.067, 23.19], [1.96, 7.38, 20.033], [5.76, 5.568, 21.792], [5.445, 7.318, 23.611], [5.451, 5.133, 16.872], [3.033, 9.068, 21.607], [8.72, 0.359, 16.334], [3.998, 6.878, 18.604], [10.661, 3.768, 18.317], [3.373, 3.628, 12.527], [8.251, 7.316, 23.551], [3.928, 3.871, 18.754], [3.545, 0.095, 12.518], [1.628, 7.32, 22.092], [9.301, 6.126, 18.081], [3.0, 0.318, 23.561], [3.252, 8.874, 19.378], [0.388, 7.21, 15.909], [4.297, 5.567, 23.188], [6.975, 7.58, 17.162], [6.88, 3.819, 22.085], [3.059, 0.425, 15.888], [10.691, 7.32, 23.615], [5.447, 3.818, 23.612], [3.003, 7.32, 23.563], [9.522, 3.806, 20.017], [1.436, 5.381, 18.067], [9.539, 9.067, 23.182], [3.036, 5.571, 21.606], [0.509, 2.07, 21.794], [5.755, 9.07, 21.795], [8.345, 3.777, 17.985], [9.541, 2.069, 23.183], [4.921, 0.442, 16.739], [8.941, 7.285, 16.573], [5.443, 0.319, 23.614], [2.878, 2.078, 19.48], [8.25, 0.32, 23.547], [10.69, 0.319, 23.611], [1.544, 5.532, 16.031], [9.258, 1.361, 18.208], [8.252, 3.821, 23.56], [7.195, 7.24, 19.883], [6.872, 0.32, 22.082], [8.283, 2.077, 21.599], [7.112, 9.071, 18.788], [0.512, 5.571, 21.798], [10.694, 3.817, 23.613], [1.986, 0.215, 20.01], [1.626, 0.319, 22.09], [9.541, 5.567, 23.185], [5.489, 0.999, 14.809], [1.728, 3.818, 20.023], [6.875, 7.319, 22.081], [0.315, 0.203, 16.314], [2.787, 5.589, 19.505], [4.1, 0.93, 18.544], [2.132, 9.066, 17.827], [3.035, 2.066, 21.608], [8.121, 5.38, 19.522], [5.757, 2.07, 21.794], [8.052, 2.258, 19.528], [6.836, 3.845, 19.991], [1.646, 1.98, 15.842], [6.926, -0.018, 17.203], [0.334, 3.864, 16.311], [5.772, 6.61, 14.229], [7.224, 3.732, 16.277], [3.218, 6.692, 15.821], [8.103, 5.796, 15.256], [4.803, 9.0, 15.87], [4.969, 9.71, 13.835], [10.236, 8.686, 10.616], [8.67, 9.452, 14.86], [3.7, 6.237, 13.488], [5.114, 9.029, 18.495], [3.169, 8.357, 13.624], [9.045, 9.044, 17.775], [6.852, 10.029, 13.059], [0.388, -0.202, 18.493], [1.888, 9.083, 15.602], [6.932, 1.837, 13.628], [1.363, 2.081, 18.15]]}, "run_times": ["melt and quench of 2 cells with the learned potential PET-MAD, 64 runs (164 atoms): 4,223 to 5,994 s each on 4 vCPUs (AMD EPYC).", "r²SCAN relaxation in VASP, 128 runs (164 atoms): 2,207 to 19,687 s each on 16 vCPUs (AMD EPYC, Intel Xeon).", "HSE06 single point in VASP, 4 runs (164 atoms): 1,446 to 2,193 s each on 16 vCPUs (AMD EPYC)."]}